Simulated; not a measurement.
{"formula": "TaMnFe", "space_group": "Imma", "property": "plasma frequency and Fermi velocity", "method": {"name": "r²SCAN", "program": "The DFT code and BoltzTraP2 26.3.1", "known_error": "In our tests on 28 metals, its plasma frequencies missed the measured ones by 13% in the median and were mostly too high, most of all in the magnets Fe and FeSn, at 1.7 and 2.6 times the measured."}, "notes": ["BoltzTraP2 interpolated the bands from 428 irreducible k-points. The sums over the Fermi surface are at 300 K, without spin–orbit coupling. The plasma frequency is Drude's, unscreened. All electrons are taken to have one mean free path λ, which isn't calculated. Correlations that make electrons heavier are left out.", "These are the figures of the magnetic order that is given, and can change much with that order.", "The remaining notes are on the crystal's structure and ground state.", "r²SCAN puts the magnetic metals Cr, Fe and Co too low in energy beside many of their compounds, so one that has been made can seem unstable, most of all where that element is among its competing phases.", "r²SCAN can give a metal moments that are too large, or that the real one lacks, and can choose the wrong order."], "values": {"plasma_frequency_eV": 3.36, "rms_fermi_velocity_1e5_m_per_s": 3.43, "resistivity_times_mean_free_path_1e-16_ohm_m2": 15.7, "lowest_plasma_frequency_eV": 3.09, "highest_plasma_frequency_eV": 3.63, "resistivity_times_mean_free_path_along_best_axis_1e-16_ohm_m2": 13.6, "resistivity_times_mean_free_path_along_worst_axis_1e-16_ohm_m2": 18.9, "spin_polarisation_of_current_percent": -15}, "structure": {"cell": {"a": 4.939, "b": 4.801, "c": 6.871}, "sites": [["Ta", "4e", 0, 0.25, 0.6262], ["Mn", "4c", 0.25, 0.25, 0.25], ["Fe", "4a", 0, 0, 0]], "relaxed_in": "r²SCAN", "starting_structure": "a calculated one from the Alexandria database"}, "ground_state": {"method": "r²SCAN", "program": "dft", "energy_above_hull_meV_per_atom": 30, "magnetic_order": "ferromagnetic"}, "notes_on_the_results": {"notes": ["The plasma frequency is 3.63 eV along b, 3.33 along a and 3.09 along c, with a root mean square of 3.36.", "The resistivity times λ is 13.6 × 10⁻¹⁶ Ω m² along b, 15.5 along a and 18.9 along c, with a harmonic mean of 15.7.", "The mean plasma frequency is 2.19 eV for the majority spin and 2.55 eV for the minority spin, which add in squares. In these sums the two spins have 0.25 and 0.25 states per eV and atom, with root-mean-square velocities of 3.13 and 3.70 × 10⁵ m/s. With one relaxation time, the current's spin polarisation is 15%, in favour of the minority spin."]}, "run_times": {"this_property": ["r²SCAN single point with band energies, 3 runs (6 atoms, 10×10×10 k-mesh, spin-polarised): from 11 s (bands at 171 k-points) to 21 s (bands at 320 k-points) on 16 vCPUs (AMD EPYC), summing to 46 s.", "BoltzTraP2, band interpolation and Boltzmann transport, 2 runs (6 atoms, 9 bands): 6 s (171 irreducible k-points) and 7 s (428 irreducible k-points) on 4 vCPUs (AMD EPYC).", "Together these used 13 vCPU-minutes."]}}